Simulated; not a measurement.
{"formula": "BaS2", "space_group": "Immm", "property": "refractive index and optical absorption", "method": {"name": "r²SCAN+rVV10 by independent particles, moved to HSE06's gap, without excitons, local fields, phonons or spin–orbit coupling", "program": "dft", "known_error": "In our tests on 54 crystals with direct gaps over 1.2 eV, it missed the refractive index measured below the gap by 3% on average, while Abbe numbers were about a quarter too high, and absorption near the edge was often only half the measured."}, "notes": ["Local fields, which are strong in a molecule or a molecular ion, would lower the index most along its bonds, and can halve the birefringence.", "The onsets share the error of HSE06's gap. In our tests on 150 semiconductors to which it gave 1 to 4 eV, HSE06 missed the measured gap by 0.3 eV on average, and was up to about 1 eV too narrow in ionic ones.", "Coordinates of k are in the reciprocal axes of the conventional cell.", "The remaining notes are on the crystal's structure and ground state.", "The gap in r²SCAN+rVV10 is typically 20 to 30% too narrow, by our tests."], "values": {"refractive_index_at_long_wavelengths": 2.11, "electronic_permittivity": 4.43, "refractive_index_at_589_nm": 2.2, "refractive_index_at_589_nm_by_polarisation": {"along a": 2.42, "along b": 2.08, "along c": 2.07}, "birefringence_at_long_wavelengths": 0.32, "birefringence_at_589_nm": 0.355, "abbe_number": null, "onset_of_direct_absorption_at_1_per_μm_eV": 2.48, "onset_above_band_gap_eV": 0.51, "onset_of_direct_absorption_at_10_per_μm_eV": 5.11, "direct_absorption_at_589_nm_per_μm": 0, "efficiency_of_an_ideal_solar_cell_0.5_μm_thick_by_direct_absorption_percent": 8.3}, "structure": {"cell": {"a": 5.315, "b": 5.622, "c": 6.036}, "sites": [["Ba", "2a", 0, 0, 0], ["S", "4f", 0.3015, 0.5, 0]], "relaxed_in": "r²SCAN+rVV10", "starting_structure": "a calculated one from the Alexandria database"}, "ground_state": {"method": "r²SCAN+rVV10", "program": "dft", "energy_above_hull_meV_per_atom": 49, "magnetic_order": "none"}, "notes_on_the_results": {"notes": ["Every transition is moved up by 0.83 eV, which makes the least direct gap 2.44 eV, as in HSE06. The band gap in HSE06 is 1.97 eV, and without phonons nothing is absorbed between the two.", "The transition across r²SCAN+rVV10's least direct gap, at a point near k = (0.52, 0, 0.02), is weak: its Kane energy 2|p|²/m is 0.27 eV, as a mean over polarisations (0.00 along a, 0.82 along b and 0.00 along c). The first transition at that point whose mean Kane energy is 1 eV or more lies 3.04 eV higher.", "Some polarisation reaches 1 per μm at 2.44 eV, and at 3.58 eV all of them do, a spread of 1.15 eV. By axis, it is first reached at 2.90 eV along a, 2.44 eV along b and 3.58 eV along c. In between, the strongest absorption falls back to 1.9 per μm, at 3.12 eV.", "Up to 9 eV, the mean ε₂, smoothed by 0.1 eV, has peaks of 0.30 at 2.6 eV, 0.99 at 4.4 eV and 8.8 at 6.2 eV.", "The mean index rises by 0.0994 from 656 to 486 nm, for an Abbe number of 12.1, which doesn't count, since the crystal absorbs at or near those wavelengths.", "Sunlight (AM1.5G) offers 15.4 mA/cm² above the band gap of 1.97 eV, of which a film 500 nm thick on a mirror, with no reflection at its front, absorbs 5.5 by direct transitions. With only the radiative loss of a perfect absorber with that gap, a film's efficiency would be 8.3%. With so indirect a gap a real film also absorbs with a phonon's help, as silicon does, and could be far more efficient.", "The remaining notes are on the crystal's structure and ground state.", "Another structure of this formula, a measured one (COD 2106695) in space group C2/c, lies 43 meV per atom below the crystal."]}, "run_times": {"this_property": ["HSE06 single point with band energies (3 atoms, 192 k-points, bands at 5 k-points): 9 s on 16 vCPUs (AMD EPYC).", "r²SCAN+rVV10 single point with independent-particle optics (3 atoms, 192 k-points, 48-point k-mesh for the optics, 33 bands, k·p interpolation between the k-points): 17 s on 4 vCPUs (AMD EPYC).", "r²SCAN+rVV10 single point with independent-particle optics (3 atoms, 192 k-points, 1 k-point for the optics, 12 empty bands): 9 s on 4 vCPUs (AMD EPYC).", "Together these used 4.1 vCPU-minutes."]}}